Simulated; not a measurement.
{"formula": "Cs3SrGe2Cl9", "space_group": "P-3m1", "property": "Bader charges", "method": {"name": "r²SCAN+rVV10, with Bader's analysis of the density", "program": "our DFT code", "known_error": "In our tests on over 100 crystals, our DFT code's and VASP's mean charges of an element differed by 0.01 e in the median, and by about 0.3 e at most, in perchlorates, where our DFT code's match a calculation with all the electrons."}, "notes": ["Sites are numbered by element in the order of the structure's list, and are given only where an element's atoms differ by 0.05 e or more.", "A Bader charge is not an oxidation state: in a salt it's usually smaller, and in an alloy it also counts how the atoms share the space.", "Our own script averages the atoms' charges, and gives any maximum of the density on a bond between two like atoms of a non-metal or metalloid to those atoms.", "The remaining notes are on the crystal's structure and ground state.", "The gap of a halide in r²SCAN+rVV10 is typically 25 to 35% too narrow, by our tests."], "values": {"mean_charges_e": {"Cs": 0.89, "Sr": 1.59, "Ge": 1.2, "Cl": -0.74}, "charges_of_unlike_sites_e": {"Cl1": -0.7, "Cl2": -0.76}, "mean_basin_volumes_Å3": {"Cs": 39.5, "Sr": 17.7, "Ge": 15.6, "Cl": 33.1}}, "structure": {"cell": {"a": 7.594, "c": 9.314}, "sites": [["Cs", "1a", 0, 0, 0], ["Cs", "2d", "1/3", "2/3", 0.3257], ["Sr", "1b", 0, 0, 0.5], ["Ge", "2d", "1/3", "2/3", 0.8425], ["Cl", "3e", 0.5, 0, 0], ["Cl", "6i", 0.1737, 0.8263, 0.6754]], "relaxed_in": "r²SCAN+rVV10", "starting_structure": "a calculated one from the Alexandria database"}, "ground_state": {"method": "r²SCAN+rVV10", "program": "our DFT code", "energy_above_hull_meV_per_atom": 39, "magnetic_order": "none"}, "run_times": {"this_property": ["Our DFT code, r²SCAN+rVV10 single point with Bader charges (15 atoms, 100 k-points): 34 s on 4 vCPUs (Intel Xeon)."]}}